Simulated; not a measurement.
{"formula": "MgAl6O10", "space_group": "Cm", "property": "Bader charges", "method": {"name": "r²SCAN, with Bader's analysis of the density", "program": "our DFT code", "known_error": "In our tests on over 100 crystals, our DFT code's and VASP's mean charges of an element differed by 0.01 e in the median, and by about 0.3 e at most, in perchlorates, where our DFT code's match a calculation with all the electrons."}, "notes": ["Sites are numbered by element in the order of the structure's list, and are given only where an element's atoms differ by 0.05 e or more.", "A Bader charge is not an oxidation state: in a salt it's usually smaller, and in an alloy it also counts how the atoms share the space.", "Our own script averages the atoms' charges, and gives any maximum of the density on a bond between two like atoms of a non-metal or metalloid to those atoms.", "The remaining notes are on the crystal's structure and ground state.", "The gap in r²SCAN is typically 20 to 30% too narrow, by our tests."], "caution": "The crystal's structure or ground state is in some doubt; see the notes after the results.", "structure": {"cell": {"a": 9.772, "b": 5.668, "c": 23.122, "beta": 98.43}, "sites": [["Mg", "2a", 0.0014, 0, 0], ["Mg", "2a", 0.0565, 0, 0.1552], ["Mg", "2a", 0.4064, 0, 0.2056], ["Mg", "2a", 0.6505, 0, 0.9487], ["Al", "2a", 0.1205, 0, 0.8731], ["Al", "2a", 0.1471, 0, 0.3892], ["Al", "2a", 0.1929, 0, 0.6063], ["Al", "2a", 0.2476, 0, 0.7504], ["Al", "2a", 0.3262, 0, 0.9753], ["Al", "2a", 0.4649, 0, 0.3614], ["Al", "2a", 0.5103, 0, 0.578], ["Al", "2a", 0.5286, 0, 0.0781], ["Al", "2a", 0.6003, 0, 0.8072], ["Al", "2a", 0.7314, 0, 0.1799], ["Al", "2a", 0.7262, 0, 0.6832], ["Al", "2a", 0.8044, 0, 0.4115], ["Al", "2a", 0.8566, 0, 0.5557], ["Al", "2a", 0.9334, 0, 0.2834], ["Al", "4b", 0.0799, 0.2503, 0.484], ["Al", "4b", 0.1841, 0.2521, 0.283], ["Al", "4b", 0.2792, 0.2495, 0.0781], ["Al", "4b", 0.3751, 0.2547, 0.8732], ["Al", "4b", 0.4724, 0.2554, 0.6842], ["O", "2a", 0.0705, 0, 0.7211], ["O", "2a", 0.088, 0, 0.2428], ["O", "2a", 0.1643, 0, 0.5293], ["O", "2a", 0.196, 0, 0.0321], ["O", "2a", 0.2768, 0, 0.3326], ["O", "2a", 0.2748, 0, 0.8282], ["O", "2a", 0.3776, 0, 0.1225], ["O", "2a", 0.3814, 0, 0.6306], ["O", "2a", 0.4546, 0, 0.924], ["O", "2a", 0.494, 0, 0.4364], ["O", "2a", 0.5704, 0, 0.7256], ["O", "2a", 0.6024, 0, 0.2367], ["O", "2a", 0.6694, 0, 0.5311], ["O", "2a", 0.6815, 0, 0.0366], ["O", "2a", 0.7765, 0, 0.8329], ["O", "2a", 0.7836, 0, 0.3305], ["O", "2a", 0.8623, 0, 0.1289], ["O", "2a", 0.8739, 0, 0.6348], ["O", "2a", 0.972, 0, 0.9168], ["O", "2a", 0.9913, 0, 0.4322], ["O", "4b", 0.026, 0.2492, 0.8327], ["O", "4b", 0.0377, 0.2356, 0.3307], ["O", "4b", 0.1152, 0.2722, 0.6317], ["O", "4b", 0.1391, 0.2776, 0.1289], ["O", "4b", 0.2163, 0.2502, 0.4307], ["O", "4b", 0.2349, 0.219, 0.9241], ["O", "4b", 0.3254, 0.2776, 0.2368], ["O", "4b", 0.3197, 0.2502, 0.7209], ["O", "4b", 0.4214, 0.2247, 0.032], ["O", "4b", 0.4408, 0.2498, 0.5326]], "relaxed_in": "r²SCAN", "starting_structure": "a calculated one from the Materials Project"}, "values": {"mean_charges_e": {"Mg": 1.74, "Al": 2.58, "O": -1.72}, "charges_of_unlike_sites_e": {"O1": -1.71, "O2": -1.73, "O3": -1.7, "O4": -1.73, "O5": -1.74, "O6": -1.75, "O7": -1.73, "O8": -1.73, "O9": -1.73, "O10": -1.7, "O11": -1.75, "O12": -1.73, "O13": -1.74, "O14": -1.73, "O15": -1.71, "O16": -1.74, "O17": -1.73, "O18": -1.74, "O19": -1.73, "O20": -1.74, "O21": -1.71, "O22": -1.73, "O23": -1.73, "O24": -1.73, "O25": -1.7, "O26": -1.73, "O27": -1.73, "O28": -1.71, "O29": -1.73, "O30": -1.7}, "mean_basin_volumes_Å3": {"Mg": 4.9, "Al": 3.3, "O": 13.4}}, "ground_state": {"method": "r²SCAN", "program": "our DFT code", "energy_above_hull_meV_per_atom": 38, "magnetic_order": "none"}, "notes_on_the_results": {"notes": ["The remaining notes are on the crystal's structure and ground state.", "Learned potentials relaxed some other structures of this formula and put them higher, and DFT didn't calculate them, so one may still be lower."]}, "run_times": {"this_property": ["Our DFT code, r²SCAN single point with Bader charges (68 atoms, 64 k-points): 53 s on 16 vCPUs (AMD EPYC)."]}}